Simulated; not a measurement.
{"formula": "C13H11CuN3O5S", "space_group": "P1", "property": "electric field gradients and quadrupole couplings", "method": {"name": "r²SCAN+rVV10", "program": "dft", "known_error": "In our tests on 74 crystals, none a known magnet or with a U, 83 quadrupole couplings lay typically 10% from the measured ones, but small ones can be far off, and in four salts with nearly degenerate d orbitals Fe's Mössbauer splittings were mostly 1.6 to 3 times too large."}, "notes": ["The gradients are for atoms at rest. Vzz is the tensor's principal value of largest size. A coupling is the size of eQVzz/h, for the isotope's tabulated quadrupole moment Q (Stone, IAEA, INDC(NDS)-0833, 2021). A site's number counts its element's sites in the structure's order.", "The gradients are those of the magnetic state, whose order, uneven filling of the orbitals or slight distortion can give a site a gradient or an asymmetry that the structure's symmetry forbids. Where it makes a site's atoms differ, the largest is given. An NQR line leaves out the hyperfine field of that order, which would split it.", "Our tests had no ²H, and no ¹⁴N in a molecule. Where water or a CH₃, NH₃ or NH₄ group turns, a measured coupling is an average, and can be far smaller.", "The remaining notes are on the crystal's structure and ground state.", "Without a U, the gap in r²SCAN+rVV10 of a compound with moments on an open d shell can be several times too narrow.", "r²SCAN+rVV10 can choose the wrong magnetic order, or give one to a crystal that really has none."], "caution": "Some of these results are doubtful; see the notes after them.", "structure": {"cell": {"a": 7.573, "b": 9.22, "c": 10.814, "alpha": 106.62, "beta": 101.2, "gamma": 90.55}, "sites": [["Cu", "1a", -0.0007, 0.0004, -0.0023], ["Cu", "1a", 0.456, 0.3597, 0.8378], ["C", "1a", 0.0154, 0.3615, 0.3505], ["C", "1a", 0.0445, 0.2249, 0.2638], ["C", "1a", 0.1391, 0.5376, 0.9854], ["C", "1a", 0.2316, 0.9224, 0.659], ["C", "1a", 0.2371, 0.8877, 0.5265], ["C", "1a", 0.3049, 0.0628, 0.7422], ["C", "1a", 0.3125, 0.1046, 0.8868], ["C", "1a", 0.3144, 0.9948, 0.4813], ["C", "1a", 0.3833, 0.1336, 0.5705], ["C", "1a", 0.4065, 0.4478, 0.1585], ["C", "1a", 0.4198, 0.2946, 0.0894], ["C", "1a", 0.4484, 0.4993, 0.2958], ["C", "1a", 0.4803, 0.1968, 0.1649], ["C", "1a", 0.5064, 0.4003, 0.3684], ["C", "1a", 0.5235, 0.2495, 0.3013], ["C", "1a", 0.5976, 0.8183, 0.8484], ["C", "1a", 0.7545, 0.8404, 0.5394], ["C", "1a", 0.778, 0.9339, 0.4628], ["C", "1a", 0.7816, 0.8986, 0.6761], ["C", "1a", 0.8284, 0.2491, 0.9386], ["C", "1a", 0.8341, 0.086, 0.5259], ["C", "1a", 0.8331, 0.0534, 0.7409], ["C", "1a", 0.8558, 0.4326, 0.1651], ["C", "1a", 0.86, 0.1455, 0.6617], ["C", "1a", 0.8898, 0.2934, 0.0849], ["C", "1a", 0.9208, 0.4672, 0.3], ["O", "1a", 0.0339, 0.7601, 0.2436], ["O", "1a", 0.1115, 0.8981, 0.1283], ["O", "1a", 0.1884, 0.4622, 0.6874], ["O", "1a", 0.2556, 0.0097, 0.9342], ["O", "1a", 0.3207, 0.5934, 0.5889], ["O", "1a", 0.4822, 0.5576, 0.9731], ["O", "1a", 0.4816, 0.4713, 0.7095], ["O", "1a", 0.7495, 0.341, 0.8859], ["O", "1a", 0.8296, 0.8746, 0.1429], ["O", "1a", 0.9484, 0.797, 0.8691], ["N", "1a", 0.3254, 0.5104, 0.6608], ["N", "1a", 0.3786, 0.1661, 0.6982], ["N", "1a", 0.3845, 0.2463, 0.9521], ["N", "1a", 0.8668, 0.1075, 0.8781], ["N", "1a", 0.9836, 0.1924, 0.1339], ["N", "1a", 0.9875, 0.8426, 0.1728], ["H", "1a", 0.0669, 0.3851, 0.4555], ["H", "1a", 0.0514, 0.5534, 0.0561], ["H", "1a", 0.1084, 0.6151, 0.9259], ["H", "1a", 0.1195, 0.1391, 0.2973], ["H", "1a", 0.1299, 0.4204, 0.9239], ["H", "1a", 0.1741, 0.8433, 0.7], ["H", "1a", 0.1826, 0.7787, 0.4592], ["H", "1a", 0.3218, 0.9703, 0.3783], ["H", "1a", 0.4453, 0.2216, 0.5415], ["H", "1a", 0.4358, 0.618, 0.3451], ["H", "1a", 0.4946, 0.0791, 0.1154], ["H", "1a", 0.4724, 0.7971, 0.775], ["H", "1a", 0.5398, 0.4414, 0.4751], ["H", "1a", 0.5729, 0.1707, 0.3555], ["H", "1a", 0.5972, 0.7459, 0.9123], ["H", "1a", 0.6218, 0.9375, 0.905], ["H", "1a", 0.7166, 0.7202, 0.4947], ["H", "1a", 0.7587, 0.8884, 0.3565], ["H", "1a", 0.7814, 0.5107, 0.1202], ["H", "1a", 0.8605, 0.1599, 0.4686], ["H", "1a", 0.9035, 0.2641, 0.7081], ["H", "1a", 0.8997, 0.5764, 0.3647], ["S", "1a", 0.3641, 0.5901, 0.0771], ["S", "1a", 0.7754, 0.7615, 0.7622]], "relaxed_in": "r²SCAN+rVV10", "starting_structure": "a measured one from the Crystallography Open Database"}, "values": {"sites": {"Cu1": {"Vzz_1e21_V_per_m2": -11.5, "asymmetry": 0.31, "Vzz_axis": "towards a neighbouring O", "isotope": "63Cu", "quadrupole_coupling_size_MHz": 61.1, "highest_NQR_line_MHz": 31.0}, "Cu2": {"Vzz_1e21_V_per_m2": -11.6, "asymmetry": 0.11, "Vzz_axis": "at 86° to its shortest bond (to O)", "isotope": "63Cu", "quadrupole_coupling_size_MHz": 61.5, "highest_NQR_line_MHz": 30.8}, "C1": {"Vzz_1e21_V_per_m2": 3.28, "asymmetry": 0.09}, "C2": {"Vzz_1e21_V_per_m2": 2.9, "asymmetry": 0.92}, "C3": {"Vzz_1e21_V_per_m2": 2.67, "asymmetry": 0.17}, "C4": {"Vzz_1e21_V_per_m2": 3.38, "asymmetry": 0.14}, "C5": {"Vzz_1e21_V_per_m2": 4.17, "asymmetry": 0.07}, "C6": {"Vzz_1e21_V_per_m2": 2.44, "asymmetry": 0.95}, "C7": {"Vzz_1e21_V_per_m2": 2.96, "asymmetry": 0.32}, "C8": {"Vzz_1e21_V_per_m2": 3.12, "asymmetry": 0.09}, "C9": {"Vzz_1e21_V_per_m2": 2.9, "asymmetry": 0.91}, "C10": {"Vzz_1e21_V_per_m2": -1.94, "asymmetry": 0.33}, "C11": {"Vzz_1e21_V_per_m2": -2.32, "asymmetry": 0.76}, "C12": {"Vzz_1e21_V_per_m2": 3.03, "asymmetry": 0.22}, "C13": {"Vzz_1e21_V_per_m2": 2.77, "asymmetry": 0.3}, "C14": {"Vzz_1e21_V_per_m2": 2.81, "asymmetry": 0.08}, "C15": {"Vzz_1e21_V_per_m2": 3.22, "asymmetry": 0.14}, "C16": {"Vzz_1e21_V_per_m2": 2.63, "asymmetry": 0.19}, "C17": {"Vzz_1e21_V_per_m2": 2.97, "asymmetry": 0.23}, "C18": {"Vzz_1e21_V_per_m2": 2.87, "asymmetry": 0.08}, "C19": {"Vzz_1e21_V_per_m2": -1.95, "asymmetry": 0.27}, "C20": {"Vzz_1e21_V_per_m2": 2.93, "asymmetry": 0.3}, "C21": {"Vzz_1e21_V_per_m2": 3.2, "asymmetry": 0.13}, "C22": {"Vzz_1e21_V_per_m2": -2.32, "asymmetry": 0.75}, "C23": {"Vzz_1e21_V_per_m2": 3.37, "asymmetry": 0.15}, "C24": {"Vzz_1e21_V_per_m2": 2.76, "asymmetry": 0.3}, "C25": {"Vzz_1e21_V_per_m2": 2.38, "asymmetry": 0.97}, "C26": {"Vzz_1e21_V_per_m2": 3.92, "asymmetry": 0.04}, "O1": {"Vzz_1e21_V_per_m2": 20.8, "asymmetry": 0.97, "isotope": "17O", "quadrupole_coupling_size_MHz": 12.9, "highest_NQR_line_MHz": 3.43}, "O2": {"Vzz_1e21_V_per_m2": 21.8, "asymmetry": 0.32, "isotope": "17O", "quadrupole_coupling_size_MHz": 13.5, "highest_NQR_line_MHz": 3.98}, "O3": {"Vzz_1e21_V_per_m2": 20.9, "asymmetry": 0.96, "isotope": "17O", "quadrupole_coupling_size_MHz": 12.9, "highest_NQR_line_MHz": 3.44}, "O4": {"Vzz_1e21_V_per_m2": -14.9, "asymmetry": 0.39, "isotope": "17O", "quadrupole_coupling_size_MHz": 9.24, "highest_NQR_line_MHz": 2.69}, "O5": {"Vzz_1e21_V_per_m2": 20.8, "asymmetry": 0.98, "isotope": "17O", "quadrupole_coupling_size_MHz": 12.9, "highest_NQR_line_MHz": 3.41}, "O6": {"Vzz_1e21_V_per_m2": 16.5, "asymmetry": 0.21, "isotope": "17O", "quadrupole_coupling_size_MHz": 10.2, "highest_NQR_line_MHz": 3.03}, "O7": {"Vzz_1e21_V_per_m2": 21.9, "asymmetry": 0.32, "isotope": "17O", "quadrupole_coupling_size_MHz": 13.5, "highest_NQR_line_MHz": 3.98}, "O8": {"Vzz_1e21_V_per_m2": -15.0, "asymmetry": 0.4, "isotope": "17O", "quadrupole_coupling_size_MHz": 9.28, "highest_NQR_line_MHz": 2.7}, "O9": {"Vzz_1e21_V_per_m2": 20.8, "asymmetry": 0.97, "isotope": "17O", "quadrupole_coupling_size_MHz": 12.9, "highest_NQR_line_MHz": 3.42}, "O10": {"Vzz_1e21_V_per_m2": 16.4, "asymmetry": 0.22, "isotope": "17O", "quadrupole_coupling_size_MHz": 10.1, "highest_NQR_line_MHz": 3.01}, "N1": {"Vzz_1e21_V_per_m2": 0.84, "asymmetry": 0.24, "isotope": "14N", "quadrupole_coupling_size_MHz": 0.417, "highest_NQR_line_MHz": 0.338}, "N2": {"Vzz_1e21_V_per_m2": -5.86, "asymmetry": 0.11, "isotope": "14N", "quadrupole_coupling_size_MHz": 2.89, "highest_NQR_line_MHz": 2.25}, "N3": {"Vzz_1e21_V_per_m2": 5.25, "asymmetry": 0.29, "isotope": "14N", "quadrupole_coupling_size_MHz": 2.59, "highest_NQR_line_MHz": 2.13}, "N4": {"Vzz_1e21_V_per_m2": 5.26, "asymmetry": 0.32, "isotope": "14N", "quadrupole_coupling_size_MHz": 2.6, "highest_NQR_line_MHz": 2.16}, "N5": {"Vzz_1e21_V_per_m2": -5.87, "asymmetry": 0.12, "isotope": "14N", "quadrupole_coupling_size_MHz": 2.9, "highest_NQR_line_MHz": 2.27}, "N6": {"Vzz_1e21_V_per_m2": 0.82, "asymmetry": 0.22, "isotope": "14N", "quadrupole_coupling_size_MHz": 0.405, "highest_NQR_line_MHz": 0.326}, "H1": {"Vzz_1e21_V_per_m2": 2.79, "asymmetry": 0.05, "isotope": "2H", "quadrupole_coupling_size_MHz": 0.193, "highest_NQR_line_MHz": 0.147}, "H2": {"Vzz_1e21_V_per_m2": 2.8, "asymmetry": 0.02, "isotope": "2H", "quadrupole_coupling_size_MHz": 0.194, "highest_NQR_line_MHz": 0.146}, "H3": {"Vzz_1e21_V_per_m2": 2.65, "asymmetry": 0.05, "isotope": "2H", "quadrupole_coupling_size_MHz": 0.183, "highest_NQR_line_MHz": 0.14}, "H4": {"Vzz_1e21_V_per_m2": 2.83, "asymmetry": 0.07, "isotope": "2H", "quadrupole_coupling_size_MHz": 0.196, "highest_NQR_line_MHz": 0.15}, "H5": {"Vzz_1e21_V_per_m2": 2.81, "asymmetry": 0.03, "isotope": "2H", "quadrupole_coupling_size_MHz": 0.194, "highest_NQR_line_MHz": 0.148}, "H6": {"Vzz_1e21_V_per_m2": 2.82, "asymmetry": 0.02, "isotope": "2H", "quadrupole_coupling_size_MHz": 0.195, "highest_NQR_line_MHz": 0.147}, "H7": {"Vzz_1e21_V_per_m2": 2.87, "asymmetry": 0.04, "isotope": "2H", "quadrupole_coupling_size_MHz": 0.199, "highest_NQR_line_MHz": 0.151}, "H8": {"Vzz_1e21_V_per_m2": 2.81, "asymmetry": 0.05, "isotope": "2H", "quadrupole_coupling_size_MHz": 0.194, "highest_NQR_line_MHz": 0.148}, "H9": {"Vzz_1e21_V_per_m2": 2.83, "asymmetry": 0.07, "isotope": "2H", "quadrupole_coupling_size_MHz": 0.196, "highest_NQR_line_MHz": 0.15}, "H10": {"Vzz_1e21_V_per_m2": 2.84, "asymmetry": 0.06, "isotope": "2H", "quadrupole_coupling_size_MHz": 0.197, "highest_NQR_line_MHz": 0.15}, "H11": {"Vzz_1e21_V_per_m2": 2.88, "asymmetry": 0.08, "isotope": "2H", "quadrupole_coupling_size_MHz": 0.199, "highest_NQR_line_MHz": 0.153}, "H12": {"Vzz_1e21_V_per_m2": 2.79, "asymmetry": 0.02, "isotope": "2H", "quadrupole_coupling_size_MHz": 0.193, "highest_NQR_line_MHz": 0.146}, "H13": {"Vzz_1e21_V_per_m2": 2.82, "asymmetry": 0.06, "isotope": "2H", "quadrupole_coupling_size_MHz": 0.195, "highest_NQR_line_MHz": 0.149}, "H14": {"Vzz_1e21_V_per_m2": 2.87, "asymmetry": 0.05, "isotope": "2H", "quadrupole_coupling_size_MHz": 0.198, "highest_NQR_line_MHz": 0.151}, "H15": {"Vzz_1e21_V_per_m2": 2.66, "asymmetry": 0.05, "isotope": "2H", "quadrupole_coupling_size_MHz": 0.184, "highest_NQR_line_MHz": 0.14}, "H16": {"Vzz_1e21_V_per_m2": 2.81, "asymmetry": 0.03, "isotope": "2H", "quadrupole_coupling_size_MHz": 0.194, "highest_NQR_line_MHz": 0.147}, "H17": {"Vzz_1e21_V_per_m2": 2.85, "asymmetry": 0.06, "isotope": "2H", "quadrupole_coupling_size_MHz": 0.197, "highest_NQR_line_MHz": 0.151}, "H18": {"Vzz_1e21_V_per_m2": 2.78, "asymmetry": 0.07, "isotope": "2H", "quadrupole_coupling_size_MHz": 0.192, "highest_NQR_line_MHz": 0.148}, "H19": {"Vzz_1e21_V_per_m2": 2.79, "asymmetry": 0.03, "isotope": "2H", "quadrupole_coupling_size_MHz": 0.193, "highest_NQR_line_MHz": 0.146}, "H20": {"Vzz_1e21_V_per_m2": 2.87, "asymmetry": 0.05, "isotope": "2H", "quadrupole_coupling_size_MHz": 0.198, "highest_NQR_line_MHz": 0.151}, "H21": {"Vzz_1e21_V_per_m2": 2.87, "asymmetry": 0.08, "isotope": "2H", "quadrupole_coupling_size_MHz": 0.198, "highest_NQR_line_MHz": 0.152}, "H22": {"Vzz_1e21_V_per_m2": 2.89, "asymmetry": 0.03, "isotope": "2H", "quadrupole_coupling_size_MHz": 0.199, "highest_NQR_line_MHz": 0.151}, "S1": {"Vzz_1e21_V_per_m2": -21.3, "asymmetry": 0.43, "isotope": "33S", "quadrupole_coupling_size_MHz": 35.7, "highest_NQR_line_MHz": 18.4}, "S2": {"Vzz_1e21_V_per_m2": -21.2, "asymmetry": 0.41, "isotope": "33S", "quadrupole_coupling_size_MHz": 35.7, "highest_NQR_line_MHz": 18.3}}}, "ground_state": {"method": "r²SCAN+rVV10", "program": "dft", "energy_above_hull_meV_per_atom": 383, "magnetic_order": "ferrimagnetic", "kind_of_order_is_decided_in_this_method": false}, "notes_on_the_results": {"notes": ["By Löwdin's projections, Cu1's d orbitals hold 9.31 electrons, and dxy + dx²−y² − (dxz + dyz)/2 − dz² is −0.55, with z along the axis of Vzz; Cu2's d orbitals hold 9.31 electrons, and dxy + dx²−y² − (dxz + dyz)/2 − dz² is −0.56, with z along the axis of Vzz. These counts move charge from anions to cations, so they compare only between sites with like neighbours, and to about 0.03 electron. A positive imbalance makes Vzz more positive, but uneven p orbitals, which aren't counted, often outweigh it.", "Where the asymmetry is near 1, Vzz's sign and axis say little.", "The remaining notes are on the crystal's structure and ground state.", "The magnetic order is undecided, since the lowest states are too close to rank with confidence. Its opposed Cu moments are equal, as in an antiferromagnet, and it counts as ferrimagnetic only because no symmetry relates their sites."]}, "run_times": {"this_property": ["r²SCAN+rVV10 single point with electric field gradients (68 atoms, 80 k-points, spin-polarised): 5.2 min on 16 vCPUs (AMD EPYC).", "r²SCAN+rVV10 single point (68 atoms, 80 k-points, spin-polarised): 5.6 min on 16 vCPUs (AMD EPYC).", "Together these used 2.9 vCPU-hours."]}}